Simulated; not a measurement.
{"formula": "BaSc2F8", "space_group": "C2/m", "property": "elastic stiffness", "method": {"name": "r²SCAN, from the stresses under strains of about 1% with the atoms relaxed, at 0 K", "program": "dft", "known_error": "In our tests of r²SCAN on semiconductors and insulators without moments, the bulk modulus was typically 6% from the measured one (167 crystals), and the shear modulus 4%, mostly too high (57)."}, "notes": ["The constants are the independent ones, in Voigt's notation, with x along a and y in the plane of a and b.", "The first three moduli are a polycrystal's, as Hill's means of Reuss's and Voigt's bounds, and they give the sound speeds and the Debye temperature. The hydrostatic bulk modulus is a single crystal's, in the limit of zero pressure. The minimum conductivity is Cahill's estimate of what vibrations alone would carry in the same solid fully disordered, at high temperature, and isn't the crystal's.", "An elastically stable crystal can still have unstable vibrations.", "The remaining notes are on the crystal's structure and ground state.", "The gap of a halide in r²SCAN is typically 25 to 35% too narrow, by our tests."], "caution": "Some of these results are doubtful; see the notes after them.", "structure": {"cell": {"a": 6.61, "b": 10.093, "c": 4.097, "beta": 98.14}, "sites": [["Ba", "2a", 0, 0, 0], ["Sc", "4h", 0, 0.3265, 0.5], ["F", "4g", 0, 0.2697, 0], ["F", "4i", 0.4043, 0, 0.2348], ["F", "8j", 0.1893, 0.1429, 0.5566]], "relaxed_in": "r²SCAN", "starting_structure": "a calculated one from the Alexandria database"}, "values": {"bulk_modulus_GPa": 110, "shear_modulus_GPa": 41.3, "young_modulus_GPa": 110, "poisson_ratio": 0.33, "elastically_stable": true, "elastic_constants_GPa": {"C11": 216, "C12": 59.6, "C13": 73.4, "C22": 194, "C23": 75.9, "C33": 177, "C44": 49.5, "C55": 60.2, "C66": 13.4, "C15": -1.6, "C25": -22.9, "C35": -16.0, "C46": -6.6}, "density_g_per_cm3": 4.65, "hydrostatic_bulk_modulus_GPa": 108, "bulk_modulus_bounds_GPa": [108, 112], "shear_modulus_bounds_GPa": [32.8, 49.8], "universal_anisotropy_index": 2.6, "bulk_over_shear_modulus": 2.66, "young_moduli_along_x_y_z_GPa": [179, 152, 133], "linear_compressibilities_along_x_y_z_per_TPa": [2.59, 3.31, 3.36], "longitudinal_sound_speed_km_per_s": 5.95, "transverse_sound_speed_km_per_s": 2.98, "mean_sound_speed_km_per_s": 3.34, "debye_temperature_K": 431, "minimum_lattice_thermal_conductivity_W_per_m_K": 1.2}, "ground_state": {"method": "r²SCAN", "program": "dft", "energy_above_hull_meV_per_atom": 16, "magnetic_order": "none"}, "notes_on_the_results": {"notes": ["The crystal is so anisotropic that its polycrystal's shear modulus, and what follows from that, is only a rough guide."]}, "run_times": {"this_property": ["r²SCAN relaxation in a fixed cell for the elastic constants, 9 runs (11 atoms, 144 k-points): from 6 s (2 steps) to 15 s (5 steps) on 16 vCPUs (AMD EPYC), summing to 97 s."]}}